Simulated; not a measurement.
{"formula": "AgScCr2O8", "space_group": "I-4m2", "property": "barrier to an ion's migration", "of": {"ion": "Ag", "charge": 1, "mechanism": "vacancy", "path": "the easiest"}, "method": {"name": "r²SCAN in a supercell, on paths from nudged elastic bands in the learned potential PET-MAD", "program": "The DFT code, with UPET 0.3.1 and ASE 3.30 for the paths", "known_error": ""}, "notes": ["The barrier is the least energy, above the lowest form of one isolated vacancy, at which the hops that were found join into an endless path. The energy to make the vacancy, its binding to other defects, and zero-point motion are left out.", "The supercell has 48 atoms and repeats every 9.3 Å, with the crystal's lattice held. The vacancy is made by removing Ag⁺, against a uniform background charge, so no polaron goes with it.", "The potential's own figures and the size corrections come from structures that the learned potential PET-MAD relaxed and DFT didn't. The potential was trained on r²SCAN, and has no notion of charge.", "Each energy has its own size correction, for the strain between the defect and its periodic copies, which the potential finds in a cell of 288 atoms. By a sum over point charges, the charge's interaction with its copies makes the barrier too high by about 0.7 eV divided by the static permittivity, which wasn't calculated.", "The search follows a limited number of forms and hops, and can miss a lower path.", "Fixed settings of the search for hops, unless a run says otherwise: BFGS relaxes the defect's forms to 0.015 eV/Å or for 150 steps, whichever comes first. Each hop is first relaxed halfway along, in up to 5 of the roomiest ways past the atoms in between. Only hops that may bear on a barrier, and a few more, get a band, by one of those ways. Another way gets one only if its middle lies below that band's top, so a lower way can be missed. A band starts with 5 to 9 images between its ends, and has springs of 1 eV/Å² and the improved tangent. FIRE moves it to 0.3 eV/Å or for 25 steps, and then, with its top image climbing and looser limits for the others, to 0.04 eV/Å or for 80 steps. A band that passes a resting place is split there. A top image that hasn't settled is then moved on its own, by BFGS. A hop is given up if its ends relax to other places, if over 0.12 eV/Å is left on its top image, or if an atom jumps over 2.2 Å between images. In a larger cell BFGS relaxes each form and saddle to 0.01 eV/Å or for 110 steps, with a saddle kept from moving along its unstable mode, or along its band if none is found. It counts as lost there if its fastest atom's distance to one of its 4 nearest neighbours changes by over 0.3 Å. Any band still running 120 minutes into the search is stopped, and so is any relaxation at 180 minutes.", "Fixed settings of the denser bands in PET-MAD: up to 12 hops that still have no saddle, and may decide the easiest path or the barrier that was asked for, get such bands from two starts, and keep the lower. Those have 7 to 35 images between their ends, whatever number the run has set, and springs of 5 eV/Å². FIRE moves them whole for up to 250 steps, and only then do their top images climb, by BFGS. They are given up 220 minutes into the search, and in this potential the search's other two limits on time are 180 minutes longer than usual.", "Fixed settings of DFT's correction of a hop: it takes up to 10 quasi-Newton steps, which start from the potential's force constants and move no atom over 0.2 Å. They end once the next is predicted to change the energy by under 0.02 eV, or 0.06 after the last that is allowed, and that change is added. A saddle whose first forces reach 0.15 eV/Å (rms) is also tested by a step off it, if any step is left."], "values": {"barrier_eV": 1.59, "path_crosses_the_crystal": "in all three directions", "hops_calculated_in_DFT": [{"between": "two Ag sites", "length_Å": 5.79, "direction": "along ⟨111⟩", "saddle_above_the_lowest_form_eV": 1.59}], "neighbours_of_the_moving_ion": {"at_the_limiting_saddle": "5 O at 2.20 to 2.53 Å, 1 more O at 2.58 Å and 3 Cr at 2.70 to 3.01 Å", "nearest_other_atom_there": "Sc at 2.82 Å", "nearest_O_there_had_they_not_moved": "1.90 to 2.67 Å", "nearest_O_when_it_is_on_its_lattice_site": "8 at 2.28 to 2.53 Å"}, "size_correction_in_the_barrier_eV": 0.06, "by_the_learned_potential_alone": {"barrier_eV": 1.67, "energies_along_the_limiting_hop_without_size_correction_eV": [0.0, 0.29, 0.82, 1.27, 1.53, 1.61, 1.5, 1.22, 0.81, 0.27, 0.0], "limiting_hop_bows_by_Å": 0.4}}, "structure": {"cell": {"a": 6.974, "c": 6.085}, "sites": [["Ag", "2a", 0, 0, 0], ["Sc", "2c", 0, 0.5, 0.25], ["Cr", "2b", 0, 0, 0.5], ["Cr", "2d", 0, 0.5, 0.75], ["O", "8i", 0.1965, 0, 0.6505], ["O", "8i", 0.3209, 0, 0.0729]], "relaxed_in": "r²SCAN", "starting_structure": "a calculated one from the Alexandria database"}, "ground_state": {"method": "r²SCAN", "program": "dft", "energy_above_hull_meV_per_atom": 35, "magnetic_order": "none"}, "notes_on_the_results": {"notes": ["On the potential's vacancy and saddle, r²SCAN found forces of 0.13 eV/Å (rms). Relaxing them in r²SCAN moved atoms by up to 0.07 Å. That took 1 step for the vacancy and 1 step for the saddle.", "Of 2 candidate hops, the potential has a finished band for 1. Those with no finished band include one of 6.09 Å along c, whose roughly relaxed middle lies at 2.46 eV.", "In the supercell the potential has 1.61 eV for the saddle that limits its own easiest path, and on the same structures, with no atom moved, a second potential, PET-OMat, has 1.54 eV.", "The remaining notes are on the crystal's structure and ground state.", "At its size, the gap in r²SCAN is typically 20 to 40% too narrow, by our tests, and can be under half the real one."]}, "run_times": {"this_property": ["The learned potential PET-MAD, relaxations and nudged elastic bands for a vacancy's hops, then single points of the smaller cell in PET-OMat (47 atoms, at least 1 path, minima and saddles relaxed again with 287 atoms): 2.3 min on 16 vCPUs (Intel Xeon).", "The learned potential PET-MAD, finite-difference Hessian to precondition DFT's steps, 2 runs (47 atoms): 30 to 31 s each on 4 vCPUs (AMD EPYC).", "r²SCAN single point, 5 runs (47 atoms, 2×2×2 k-mesh, charged cell): 15 to 31 s each on 4 vCPUs (Intel Xeon), summing to 2.0 min.", "Together these used 49 vCPU-minutes."]}}